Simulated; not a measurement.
{"formula": "Mg4RhIrIn2", "space_group": "P-6m2", "property": "electric field gradients and quadrupole couplings", "method": {"name": "r²SCAN", "program": "dft", "known_error": "These runs use's own PAW data, which differ from the ground state's."}, "notes": ["The gradients are for atoms at rest. Vzz is the tensor's principal value of largest size. A coupling is the size of eQVzz/h, for the isotope's tabulated quadrupole moment Q (Stone, IAEA, INDC(NDS)-0833, 2021). A site's number counts its element's sites in the structure's order.", "Spin–orbit coupling is left out, which can move the gradients at and beside Ir and In. In our tests it moved some heavy elements' by next to nothing, and Bi's in Bi₂Se₃ by over half."], "caution": "Some of these results are doubtful; see the notes after them.", "structure": {"cell": {"a": 4.625, "c": 8.297}, "sites": [["Mg", "2g", 0, 0, 0.329], ["Mg", "2h", "1/3", "2/3", 0.1736], ["Rh", "1a", 0, 0, 0], ["Ir", "1d", "1/3", "2/3", 0.5], ["In", "1e", "2/3", "1/3", 0], ["In", "1f", "2/3", "1/3", 0.5]], "relaxed_in": "r²SCAN", "starting_structure": "a calculated one from the Open Quantum Materials Database"}, "values": {"sites": {"Mg1": {"Vzz_1e21_V_per_m2": -0.62, "asymmetry": 0.0, "isotope": "25Mg", "quadrupole_coupling_size_MHz": 3.0, "highest_NQR_line_MHz": 0.9}, "Mg2": {"Vzz_1e21_V_per_m2": -1.16, "asymmetry": 0.0, "isotope": "25Mg", "quadrupole_coupling_size_MHz": 5.61, "highest_NQR_line_MHz": 1.68}, "Rh": {"Vzz_1e21_V_per_m2": 3.57, "asymmetry": 0.0}, "Ir": {"Vzz_1e21_V_per_m2": 6.11, "asymmetry": 0.0, "Vzz_axis": "along c (towards a neighbouring Mg)", "isotope": "191Ir", "quadrupole_coupling_size_MHz": 121, "highest_NQR_line_MHz": 60.3}, "In1": {"Vzz_1e21_V_per_m2": 28.6, "asymmetry": 0.0, "isotope": "115In", "quadrupole_coupling_size_MHz": 533, "highest_NQR_line_MHz": 88.8}, "In2": {"Vzz_1e21_V_per_m2": 30.5, "asymmetry": 0.0, "isotope": "115In", "quadrupole_coupling_size_MHz": 570, "highest_NQR_line_MHz": 95.0}}}, "ground_state": {"method": "r²SCAN", "program": "dft", "energy_above_hull_meV_per_atom": 13, "magnetic_order": "none"}, "notes_on_the_results": {"notes": ["At Ir, a coarser mesh of k-points changes the gradient by 16%.", "By Löwdin's projections in the DFT code, Ir's d orbitals hold 8.57 electrons, and dxy + dx²−y² − (dxz + dyz)/2 − dz² is −0.10, with z along the axis of Vzz. These counts move charge from anions to cations, so they compare only between sites with like neighbours, and to about 0.03 electron. A positive imbalance makes Vzz more positive, but uneven p orbitals, which aren't counted, often outweigh it.", "The gradient at Ir is less sure than the known error says.", "At Mg1, Mg2, Rh, In1 and In2, a coarser mesh of k-points may change the gradient by up to a quarter, or by 0.04 × 10²¹ V/m² where it is small."]}, "run_times": {"this_property": ["r²SCAN single point with electric field gradients (8 atoms, 3,000 k-points): 2.1 min on 4 vCPUs (Intel Xeon).", "r²SCAN single point with electric field gradients on a coarser k-mesh as a check (8 atoms, 1,568 k-points): 23 s on 4 vCPUs (Intel Xeon).", "r²SCAN single point (8 atoms, 726 k-points): 25 s on 4 vCPUs (AMD EPYC).", "Together these used 12 vCPU-minutes."]}}